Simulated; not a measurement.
{"material": "Ag(111) on MoO₂(100) (tugarinovite structure)", "family": "metal films on metallic oxides", "design": {"metal": "Ag(111)", "substrate": "MoO2(100)"}, "interface": "Ag(111) on MoO₂(100) (tugarinovite structure)", "metal_structure": "fcc", "model": "A clean film on a clean face, at 0 K. It is strained to a common cell with at least six of its atoms to a layer, and never to a smaller one or a multiple of that, even where the two lattices match, so it usually meets the face at many different sites. The work of adhesion is the work to part them, or twice the metal's surface energy if that is less. The contact angle follows from it by the Young–Dupré equation.", "method": "r²SCAN+rVV10 with PAW at 450 eV, in the DFT code. The learned potential PET-MAD searched for the face's reconstruction and the film's placing, and DFT relaxed the lowest that it found, with the ceramic's lower half held and the film's outer layers rigid. There is no dipole correction. Each material's crystal and surface energy, and an insulator's band edges, were calculated once beforehand, and aren't among this design's timed runs.", "check_against_measurements": {"summary": "No measurement of wetting was found for these crystals, so the values are unchecked. On insulating oxides and halides, the same method's changes were 0.73 J/m² off, against 0.84 for predicting none.", "properties": {}}, "known_limit": "There is no Hubbard U, and no spin unless the metal is a magnet, so the oxide's metal ions at the cut face may be poorly described.", "work_of_adhesion_J_per_m2": 1.02, "work_to_part_J_per_m2": 1.02, "work_to_part_before_sides_relax_J_per_m2": 1.14, "work_to_part_by_PET_MAD_J_per_m2": 0.55, "contact_angle_degrees": 100, "metal_surface_energy_J_per_m2": 1.24, "ceramic_surface_energy_mean_of_both_faces_J_per_m2": 1.7, "first_layer_above_highest_ceramic_atom_angstrom": 2.11, "first_layer_to_nearest_ceramic_atom": {"Ag–O": {"least_angstrom": 2.29, "mean_angstrom": 2.67}, "Ag–Mo": {"least_angstrom": 2.96, "mean_angstrom": 3.19}}, "in_the_top_angstrom_of_a_cell_of_the_bare_face": "2 O and 2 Mo", "area_angstrom2": 109.4, "film_principal_strains": [0.0449, -0.0291], "angle_as_laid_between_film_shortest_in_plane_bond_and_face_shortest_repeat_degrees": 7.3, "k_mesh": [4, 2, 1], "crystals": ["MoO₂ is indexed in P21/c, with a = 5.522 Å, b = 4.864 Å, c = 5.625 Å, β = 120.2°, as DFT relaxed it. It started from the Materials Project's entry mp-559140, which PET-MAD relaxed first."], "structure_relaxed_by_PET_MAD": {"cell_angstrom": [[4.864, 5.625, 0.0], [-9.727, 11.25, 0.0], [0.0, 0.0, 28.653]], "elements": ["O", "O", "O", "O", "O", "O", "O", "O", "Mo", "Mo", "Mo", "Mo", "Mo", "Mo", "Mo", "Mo", "O", "O", "O", "O", "O", "O", "O", "O", "O", "O", "O", "O", "O", "O", "O", "O", "Mo", "Mo", "Mo", "Mo", "Mo", "Mo", "Mo", "Mo", "O", "O", "O", "O", "O", "O", "O", "O", "O", "O", "O", "O", "O", "O", "O", "O", "Mo", "Mo", "Mo", "Mo", "Mo", "Mo", "Mo", "Mo", "O", "O", "O", "O", "O", "O", "O", "O", "O", "O", "O", "O", "O", "O", "O", "O", "Mo", "Mo", "Mo", "Mo", "Mo", "Mo", "Mo", "Mo", "O", "O", "O", "O", "O", "O", "O", "O", "Ag", "Ag", "Ag", "Ag", "Ag", "Ag", "Ag", "Ag", "Ag", "Ag", "Ag", "Ag", "Ag", "Ag", "Ag", "Ag", "Ag", "Ag", "Ag", "Ag", "Ag", "Ag", "Ag", "Ag", "Ag", "Ag", "Ag", "Ag", "Ag", "Ag", "Ag", "Ag", "Ag", "Ag", "Ag", "Ag", "Ag", "Ag", "Ag", "Ag", "Ag", "Ag", "Ag", "Ag", "Ag", "Ag", "Ag", "Ag", "Ag", "Ag", "Ag", "Ag", "Ag", "Ag", "Ag", "Ag", "Ag", "Ag", "Ag", "Ag"], "positions_angstrom": [[-3.515, 7.728, 5.5], [-3.515, 13.353, 5.5], [1.348, 2.103, 5.5], [1.348, 7.728, 5.5], [-3.781, 10.54, 5.5], [-8.644, 10.54, 5.5], [1.083, 4.915, 5.5], [-3.781, 4.915, 5.5], [-2.582, 9.349, 6.249], [-7.446, 9.349, 6.249], [2.281, 3.724, 6.249], [-2.582, 3.724, 6.249], [-4.713, 6.536, 6.249], [-4.713, 12.161, 6.249], [0.151, 0.911, 6.249], [0.151, 6.536, 6.249], [-1.074, 8.073, 6.699], [-5.938, 8.073, 6.699], [-5.938, 13.698, 6.699], [-1.074, 2.448, 6.699], [-1.358, 10.886, 6.699], [-6.222, 10.886, 6.699], [3.506, 5.261, 6.699], [-1.358, 5.261, 6.699], [-3.494, 8.911, 7.858], [-3.494, 14.536, 7.858], [1.37, 3.286, 7.858], [1.37, 8.911, 7.858], [-3.802, 6.098, 7.859], [-3.802, 11.724, 7.859], [-8.666, 11.724, 7.859], [1.062, 6.098, 7.859], [-2.358, 10.482, 8.401], [-7.222, 10.482, 8.401], [2.506, 4.856, 8.401], [-2.358, 4.856, 8.401], [-0.074, 7.669, 8.402], [-4.938, 7.669, 8.402], [-4.938, 13.294, 8.402], [-0.074, 2.043, 8.402], [-0.953, 9.342, 9.159], [-5.816, 9.342, 9.159], [-5.816, 14.967, 9.159], [-0.953, 3.716, 9.159], [-1.479, 6.529, 9.159], [-1.479, 12.154, 9.159], [-6.343, 12.154, 9.159], [3.384, 6.529, 9.159], [-3.385, 10.515, 10.216], [-8.243, 10.517, 10.217], [1.486, 4.897, 10.212], [-3.381, 4.89, 10.211], [-3.923, 7.704, 10.214], [-3.92, 13.331, 10.212], [0.947, 2.079, 10.211], [0.948, 7.704, 10.206], [-2.484, 6.567, 10.991], [-2.489, 12.194, 10.998], [-7.348, 12.196, 11.002], [2.385, 6.581, 10.993], [-4.819, 9.385, 11.0], [-4.815, 15.01, 11.001], [0.059, 3.766, 10.992], [0.048, 9.384, 10.987], [-1.052, 10.966, 11.542], [-5.916, 10.971, 11.559], [3.811, 5.346, 11.549], [-1.044, 5.347, 11.545], [-1.387, 8.155, 11.538], [-6.259, 8.16, 11.557], [-6.252, 13.785, 11.551], [-1.381, 2.538, 11.547], [-3.5, 6.151, 12.658], [-3.515, 11.786, 12.657], [-8.377, 11.791, 12.667], [1.363, 6.174, 12.643], [-3.798, 8.968, 12.663], [-3.8, 14.603, 12.679], [1.074, 3.353, 12.653], [1.071, 8.971, 12.643], [-2.344, 7.722, 13.194], [-2.352, 13.332, 13.206], [-7.214, 13.345, 13.215], [2.523, 7.743, 13.206], [-0.086, 10.532, 13.195], [-4.959, 10.521, 13.22], [-4.963, 16.162, 13.202], [-0.073, 4.924, 13.198], [-1.064, 6.503, 13.888], [-1.078, 12.1, 13.864], [-5.957, 12.114, 13.894], [3.768, 6.5, 13.882], [-1.357, 9.295, 13.856], [-6.201, 9.287, 13.917], [-6.232, 14.942, 13.9], [-1.341, 3.692, 13.873], [1.141, 9.352, 16.065], [5.094, 12.326, 15.975], [4.054, 9.674, 16.142], [-0.782, 11.654, 16.144], [3.09, 14.631, 16.124], [2.073, 11.988, 16.086], [-2.815, 13.859, 16.119], [1.159, 16.869, 16.028], [0.258, 14.258, 16.03], [-4.629, 16.086, 16.163], [-0.781, 19.107, 16.088], [-1.805, 16.482, 16.084], [-6.674, 18.282, 16.149], [-2.836, 21.306, 15.953], [-3.719, 18.696, 16.058], [2.53, 10.342, 18.445], [1.54, 7.712, 18.42], [5.45, 10.706, 18.391], [0.586, 12.604, 18.448], [-0.388, 9.973, 18.439], [3.521, 12.959, 18.402], [-1.347, 14.833, 18.412], [-2.338, 12.216, 18.447], [1.559, 15.222, 18.433], [-3.297, 17.083, 18.466], [-4.294, 14.448, 18.483], [-0.391, 17.454, 18.426], [-5.257, 19.318, 18.456], [-6.239, 16.693, 18.449], [-2.343, 19.715, 18.408], [3.907, 11.323, 20.8], [2.934, 8.698, 20.8], [1.962, 6.073, 20.8], [1.962, 13.573, 20.8], [0.989, 10.948, 20.8], [0.016, 8.323, 20.8], [0.016, 15.823, 20.8], [-0.957, 13.198, 20.8], [-1.929, 10.573, 20.8], [-1.929, 18.073, 20.8], [-2.902, 15.448, 20.8], [-3.875, 12.823, 20.8], [-3.875, 20.323, 20.8], [-4.848, 17.698, 20.8], [-5.82, 15.073, 20.8], [1.313, 9.323, 23.153], [5.204, 12.323, 23.153], [4.231, 9.698, 23.153], [-0.632, 11.573, 23.153], [3.259, 14.573, 23.153], [2.286, 11.948, 23.153], [-2.578, 13.823, 23.153], [1.313, 16.823, 23.153], [0.34, 14.198, 23.153], [-4.523, 16.073, 23.153], [-0.632, 19.073, 23.153], [-1.605, 16.448, 23.153], [-6.469, 18.323, 23.153], [-2.578, 21.323, 23.153], [-3.551, 18.698, 23.153]]}, "structure_relaxed_by_DFT": {"cell_angstrom": [[4.864, 5.625, 0.0], [-9.727, 11.25, 0.0], [0.0, 0.0, 28.653]], "elements": ["O", "O", "O", "O", "O", "O", "O", "O", "Mo", "Mo", "Mo", "Mo", "Mo", "Mo", "Mo", "Mo", "O", "O", "O", "O", "O", "O", "O", "O", "O", "O", "O", "O", "O", "O", "O", "O", "Mo", "Mo", "Mo", "Mo", "Mo", "Mo", "Mo", "Mo", "O", "O", "O", "O", "O", "O", "O", "O", "O", "O", "O", "O", "O", "O", "O", "O", "Mo", "Mo", "Mo", "Mo", "Mo", "Mo", "Mo", "Mo", "O", "O", "O", "O", "O", "O", "O", "O", "O", "O", "O", "O", "O", "O", "O", "O", "Mo", "Mo", "Mo", "Mo", "Mo", "Mo", "Mo", "Mo", "O", "O", "O", "O", "O", "O", "O", "O", "Ag", "Ag", "Ag", "Ag", "Ag", "Ag", "Ag", "Ag", "Ag", "Ag", "Ag", "Ag", "Ag", "Ag", "Ag", "Ag", "Ag", "Ag", "Ag", "Ag", "Ag", "Ag", "Ag", "Ag", "Ag", "Ag", "Ag", "Ag", "Ag", "Ag", "Ag", "Ag", "Ag", "Ag", "Ag", "Ag", "Ag", "Ag", "Ag", "Ag", "Ag", "Ag", "Ag", "Ag", "Ag", "Ag", "Ag", "Ag", "Ag", "Ag", "Ag", "Ag", "Ag", "Ag", "Ag", "Ag", "Ag", "Ag", "Ag", "Ag"], "positions_angstrom": [[-3.515, 7.728, 5.5], [-3.515, 13.353, 5.5], [1.348, 2.103, 5.5], [1.348, 7.728, 5.5], [-3.781, 10.54, 5.5], [-8.644, 10.54, 5.5], [1.083, 4.915, 5.5], [-3.781, 4.915, 5.5], [-2.582, 9.349, 6.249], [-7.446, 9.349, 6.249], [2.281, 3.724, 6.249], [-2.582, 3.724, 6.249], [-4.713, 6.536, 6.249], [-4.713, 12.161, 6.249], [0.151, 0.911, 6.249], [0.151, 6.536, 6.249], [-1.074, 8.073, 6.699], [-5.938, 8.073, 6.699], [-5.938, 13.698, 6.699], [-1.074, 2.448, 6.699], [-1.358, 10.886, 6.699], [-6.222, 10.886, 6.699], [3.506, 5.261, 6.699], [-1.358, 5.261, 6.699], [-3.494, 8.911, 7.858], [-3.494, 14.536, 7.858], [1.37, 3.286, 7.858], [1.37, 8.911, 7.858], [-3.802, 6.098, 7.859], [-3.802, 11.724, 7.859], [-8.666, 11.724, 7.859], [1.062, 6.098, 7.859], [-2.358, 10.482, 8.401], [-7.222, 10.482, 8.401], [2.506, 4.856, 8.401], [-2.358, 4.856, 8.401], [-0.074, 7.669, 8.402], [-4.938, 7.669, 8.402], [-4.938, 13.294, 8.402], [-0.074, 2.043, 8.402], [-0.953, 9.342, 9.159], [-5.816, 9.342, 9.159], [-5.816, 14.967, 9.159], [-0.953, 3.716, 9.159], [-1.479, 6.529, 9.159], [-1.479, 12.154, 9.159], [-6.343, 12.154, 9.159], [3.384, 6.529, 9.159], [-3.375, 10.51, 10.211], [-8.236, 10.51, 10.214], [1.493, 4.89, 10.209], [-3.371, 4.887, 10.207], [-3.928, 7.7, 10.213], [-3.927, 13.327, 10.211], [0.94, 2.073, 10.21], [0.942, 7.7, 10.206], [-2.49, 6.571, 10.978], [-2.494, 12.198, 10.98], [-7.352, 12.197, 10.988], [2.376, 6.577, 10.978], [-4.812, 9.387, 10.988], [-4.811, 15.01, 10.988], [0.062, 3.763, 10.98], [0.057, 9.386, 10.972], [-1.05, 10.963, 11.513], [-5.912, 10.965, 11.534], [3.813, 5.343, 11.525], [-1.044, 5.342, 11.52], [-1.38, 8.148, 11.514], [-6.255, 8.156, 11.528], [-6.255, 13.779, 11.528], [-1.382, 2.53, 11.52], [-3.505, 6.15, 12.638], [-3.513, 11.777, 12.627], [-8.373, 11.78, 12.644], [1.357, 6.166, 12.631], [-3.793, 8.963, 12.64], [-3.799, 14.593, 12.653], [1.074, 3.348, 12.634], [1.077, 8.969, 12.625], [-2.339, 7.704, 13.15], [-2.348, 13.315, 13.165], [-7.212, 13.323, 13.177], [2.521, 7.714, 13.159], [-0.089, 10.512, 13.152], [-4.956, 10.505, 13.184], [-4.965, 16.142, 13.165], [-0.089, 4.896, 13.16], [-1.067, 6.51, 13.877], [-1.065, 12.121, 13.834], [-5.932, 12.139, 13.864], [3.79, 6.523, 13.861], [-1.367, 9.312, 13.823], [-6.221, 9.308, 13.882], [-6.25, 14.965, 13.877], [-1.369, 3.709, 13.845], [1.155, 9.329, 15.944], [5.096, 12.313, 15.912], [4.077, 9.655, 16.063], [-0.758, 11.634, 16.067], [3.078, 14.617, 16.053], [2.087, 11.964, 15.97], [-2.799, 13.839, 16.058], [1.172, 16.854, 15.94], [0.246, 14.251, 15.93], [-4.64, 16.057, 16.101], [-0.76, 19.071, 16.01], [-1.817, 16.46, 15.996], [-6.674, 18.258, 16.067], [-2.819, 21.274, 15.853], [-3.726, 18.661, 15.952], [2.544, 10.334, 18.328], [1.549, 7.711, 18.307], [5.461, 10.694, 18.282], [0.604, 12.597, 18.331], [-0.372, 9.957, 18.324], [3.529, 12.945, 18.299], [-1.335, 14.819, 18.31], [-2.318, 12.2, 18.339], [1.565, 15.216, 18.326], [-3.283, 17.077, 18.353], [-4.294, 14.434, 18.378], [-0.385, 17.435, 18.317], [-5.249, 19.299, 18.346], [-6.235, 16.677, 18.344], [-2.329, 19.702, 18.29], [3.924, 11.32, 20.66], [2.952, 8.695, 20.66], [1.979, 6.07, 20.66], [1.979, 13.57, 20.66], [1.006, 10.945, 20.66], [0.033, 8.32, 20.66], [0.033, 15.82, 20.66], [-0.939, 13.195, 20.66], [-1.912, 10.57, 20.66], [-1.912, 18.07, 20.66], [-2.885, 15.445, 20.66], [-3.858, 12.82, 20.66], [-3.858, 20.321, 20.66], [-4.83, 17.696, 20.66], [-5.803, 15.07, 20.66], [1.33, 9.32, 23.013], [5.221, 12.32, 23.013], [4.249, 9.695, 23.013], [-0.615, 11.57, 23.013], [3.276, 14.57, 23.013], [2.303, 11.945, 23.013], [-2.56, 13.82, 23.013], [1.33, 16.82, 23.013], [0.358, 14.195, 23.013], [-4.506, 16.07, 23.013], [-0.615, 19.07, 23.013], [-1.588, 16.445, 23.013], [-6.451, 18.32, 23.013], [-2.56, 21.321, 23.013], [-3.533, 18.696, 23.013]]}, "run_times": ["search of a film's placings with PET-MAD (156 atoms): 75 s on 16 vCPUs (AMD EPYC).", "r²SCAN+rVV10 relaxation of a slab, 5 runs (60 to 156 atoms): 127 to 1,238 s each on 16 vCPUs (AMD EPYC, Intel Xeon)."]}